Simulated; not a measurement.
{"series": "Clean interfaces of amorphous Ta₂O₅, by the electrode", "what_changes": "the electrode", "about": "These values are gathered from the members' own records, and the series may have further members that aren't given here. A pair of members is compared in the methods that have both. The methods disagree on it if two put it in opposite orders, each by more than any stated margin, and it's otherwise too close to tell if one is within that margin. Signs are counted likewise. A percentage is null where the mean size is within the margin. Agreement between methods doesn't show that they're right.", "quantities": [{"quantity": "the barrier for electrons, in eV", "methods_and_checks": ["Plane-wave PAW DFT, with waves that fade out about a cutoff of 510 eV and end at 561, a shifted 2×2×1 k-mesh and 0.2 eV of Gaussian smearing, extrapolated to none. The meta-GGA r²SCAN relaxed all the atoms. The screened hybrid HSE06, the meta-GGA LAK and the GGA PBEsol are single points on its structures. Each functional's last run had a search for lower electronic states, and a free spin unless a note says otherwise. A hybrid gives the oxide the widest gap of these, and is the least suited to the metal. The oxide's band edges are its bulk's in the same functional, lined up by the potential at its inner atoms. A glass's lie in the tails of its bands. A barrier comes from a straight line through the oxide's inner potentials, extended towards the metal, though in a glass they can bend. Against 10 measured barriers for electrons, in stacks with stoichiometric interfaces, HSE06 was 1.34 eV off on average (42% of their size), mostly too low. That failed our check, as it did no better between like cases than predicting no change. Against 8 measured barriers for electrons, in stacks with oxidised interfaces, HSE06 was 0.80 eV off on average (25% of their size), mostly too low. That failed our check, as it did no better between like cases than predicting no change. A defect's shift of the barrier had the measured sign in 9 of 9 cases in HSE06, as a median over sites, though 7 of those medians were under 0.1 eV. No formation energy or size of a shift was checked."], "members": [{"member": "TiN(001) with 5.2 more O per nm², interface 1", "HSE06": 1.35, "LAK": 1.17, "r²SCAN": 1.09, "PBEsol": 0.96}, {"member": "TiN(001) with 5.2 more O per nm², interface 2", "HSE06": 2.02, "LAK": 1.75, "r²SCAN": 1.66, "PBEsol": 1.45}, {"member": "TiN(001), interface 1", "note": "In LAK, r²SCAN and PBEsol the oxide's inner atoms hold a little charge at the Fermi level, in the tails of the electrode's states or in states of their own.", "HSE06": 0.53, "LAK": 0.4, "r²SCAN": 0.38, "PBEsol": 0.34}, {"member": "TiN(001), interface 2", "note": "In LAK, r²SCAN and PBEsol the oxide's inner atoms hold a little charge at the Fermi level, in the tails of the electrode's states or in states of their own.", "HSE06": 0.82, "LAK": 0.65, "r²SCAN": 0.62, "PBEsol": 0.56}], "agreement": {"margin": 0.05, "all methods": {"on_each_member's_sign": {"agree": 4, "disagree": 0}, "on_each_pair's_order": {"agree": 6, "disagree": 0}}, "LAK against HSE06": {"on_each_member's_sign": {"agree": 4, "disagree": 0}, "on_each_pair's_order": {"agree": 6, "disagree": 0}, "mean_difference": -0.188, "mean_absolute_difference_as_percent_of_the_mean_size": 15.9, "mean_absolute_difference_in_changes_between_members_as_percent_of_their_mean_size": 8.6}, "r²SCAN against HSE06": {"on_each_member's_sign": {"agree": 4, "disagree": 0}, "on_each_pair's_order": {"agree": 6, "disagree": 0}, "mean_difference": -0.243, "mean_absolute_difference_as_percent_of_the_mean_size": 20.6, "mean_absolute_difference_in_changes_between_members_as_percent_of_their_mean_size": 13.8}, "PBEsol against HSE06": {"on_each_member's_sign": {"agree": 4, "disagree": 0}, "on_each_pair's_order": {"agree": 6, "disagree": 0}, "mean_difference": -0.353, "mean_absolute_difference_as_percent_of_the_mean_size": 29.9, "mean_absolute_difference_in_changes_between_members_as_percent_of_their_mean_size": 25.4}}}, {"quantity": "the barrier for holes, in eV", "methods_and_checks": ["Plane-wave PAW DFT, with waves that fade out about a cutoff of 510 eV and end at 561, a shifted 2×2×1 k-mesh and 0.2 eV of Gaussian smearing, extrapolated to none. The meta-GGA r²SCAN relaxed all the atoms. The screened hybrid HSE06, the meta-GGA LAK and the GGA PBEsol are single points on its structures. Each functional's last run had a search for lower electronic states, and a free spin unless a note says otherwise. A hybrid gives the oxide the widest gap of these, and is the least suited to the metal. The oxide's band edges are its bulk's in the same functional, lined up by the potential at its inner atoms. A glass's lie in the tails of its bands. A barrier comes from a straight line through the oxide's inner potentials, extended towards the metal, though in a glass they can bend. Against 10 measured barriers for electrons, in stacks with stoichiometric interfaces, HSE06 was 1.34 eV off on average (42% of their size), mostly too low. That failed our check, as it did no better between like cases than predicting no change. Against 8 measured barriers for electrons, in stacks with oxidised interfaces, HSE06 was 0.80 eV off on average (25% of their size), mostly too low. That failed our check, as it did no better between like cases than predicting no change. A defect's shift of the barrier had the measured sign in 9 of 9 cases in HSE06, as a median over sites, though 7 of those medians were under 0.1 eV. No formation energy or size of a shift was checked."], "members": [{"member": "TiN(001) with 5.2 more O per nm², interface 1", "HSE06": 3.43, "LAK": 2.74, "r²SCAN": 2.63, "PBEsol": 2.3}, {"member": "TiN(001) with 5.2 more O per nm², interface 2", "HSE06": 2.76, "LAK": 2.16, "r²SCAN": 2.07, "PBEsol": 1.81}, {"member": "TiN(001), interface 1", "note": "In LAK, r²SCAN and PBEsol the oxide's inner atoms hold a little charge at the Fermi level, in the tails of the electrode's states or in states of their own.", "HSE06": 4.25, "LAK": 3.52, "r²SCAN": 3.34, "PBEsol": 2.92}, {"member": "TiN(001), interface 2", "note": "In LAK, r²SCAN and PBEsol the oxide's inner atoms hold a little charge at the Fermi level, in the tails of the electrode's states or in states of their own.", "HSE06": 3.96, "LAK": 3.26, "r²SCAN": 3.1, "PBEsol": 2.69}], "agreement": {"margin": 0.05, "all methods": {"on_each_member's_sign": {"agree": 4, "disagree": 0}, "on_each_pair's_order": {"agree": 6, "disagree": 0}}, "LAK against HSE06": {"on_each_member's_sign": {"agree": 4, "disagree": 0}, "on_each_pair's_order": {"agree": 6, "disagree": 0}, "mean_difference": -0.68, "mean_absolute_difference_as_percent_of_the_mean_size": 18.9, "mean_absolute_difference_in_changes_between_members_as_percent_of_their_mean_size": 8.0}, "r²SCAN against HSE06": {"on_each_member's_sign": {"agree": 4, "disagree": 0}, "on_each_pair's_order": {"agree": 6, "disagree": 0}, "mean_difference": -0.815, "mean_absolute_difference_as_percent_of_the_mean_size": 22.6, "mean_absolute_difference_in_changes_between_members_as_percent_of_their_mean_size": 14.4}, "PBEsol against HSE06": {"on_each_member's_sign": {"agree": 4, "disagree": 0}, "on_each_pair's_order": {"agree": 6, "disagree": 0}, "mean_difference": -1.17, "mean_absolute_difference_as_percent_of_the_mean_size": 32.5, "mean_absolute_difference_in_changes_between_members_as_percent_of_their_mean_size": 25.6}}}]}